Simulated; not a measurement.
{"formula": "Sr2ScPt7P3", "space_group": "I-4m2", "property": "plasma frequency and Fermi velocity", "method": {"name": "r²SCAN", "program": "The DFT code and BoltzTraP2 26.3.1", "known_error": "In our tests on 28 metals, its plasma frequencies missed the measured ones by 13% in the median and were mostly too high, most of all in the magnets Fe and FeSn, at 1.7 and 2.6 times the measured."}, "notes": ["BoltzTraP2 interpolated the bands from 106 irreducible k-points. The sums over the Fermi surface are at 300 K, without spin–orbit coupling. The plasma frequency is Drude's, unscreened. All electrons are taken to have one mean free path λ, which isn't calculated. Correlations that make electrons heavier are left out."], "values": {"plasma_frequency_eV": 2.47, "rms_fermi_velocity_1e5_m_per_s": 3.75, "resistivity_times_mean_free_path_1e-16_ohm_m2": 31.6, "lowest_plasma_frequency_eV": 1.27, "highest_plasma_frequency_eV": 2.89, "resistivity_times_mean_free_path_along_best_axis_1e-16_ohm_m2": 23.3, "resistivity_times_mean_free_path_along_worst_axis_1e-16_ohm_m2": 113}, "structure": {"cell": {"a": 4.108, "c": 27.289}, "sites": [["Sr", "4e", 0, 0, 0.1661], ["Sc", "2a", 0, 0, 0], ["Pt", "2b", 0, 0, 0.5], ["Pt", "4e", 0, 0, 0.293], ["Pt", "4f", 0, 0.5, 0.0712], ["Pt", "4f", 0, 0.5, 0.5726], ["P", "2c", 0, 0.5, 0.25], ["P", "4e", 0, 0, 0.3793]], "relaxed_in": "r²SCAN", "starting_structure": "a calculated one, made by putting other elements into a structure from the Materials Project or the Crystallography Open Database and relaxing it with the learned potential PET-OMat"}, "ground_state": {"method": "r²SCAN", "program": "dft", "energy_above_hull_meV_per_atom": 0, "magnetic_order": "none"}, "notes_on_the_results": {"notes": ["The plasma frequency is 2.89 eV in the ab plane and 1.27 along c, with a root mean square of 2.47. On their own k-mesh, these sums have 0.29 states per eV and atom at the Fermi level.", "The resistivity times λ is 23.3 × 10⁻¹⁶ Ω m² in the ab plane and 113 along c, with a harmonic mean of 31.6."]}, "run_times": {"this_property": ["r²SCAN single point with band energies (13 atoms, 200 k-points, bands at 45 k-points): 27 s on 4 vCPUs (AMD EPYC).", "r²SCAN single point with band energies, 2 runs (13 atoms, 200 k-points): 17 s (bands at 106 k-points) and 42 s (bands at 320 k-points) on 16 vCPUs (AMD EPYC).", "BoltzTraP2, band interpolation and Boltzmann transport, 2 runs (13 atoms, 7 bands): 3 s (45 irreducible k-points) and 4 s (106 irreducible k-points) on 4 vCPUs (AMD EPYC).", "Together these used 18 vCPU-minutes."]}}